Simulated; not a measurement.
{"formula": "Cs2Ag2CdCl6", "space_group": "R-3m", "property": "refractive index and optical absorption", "method": {"name": "r²SCAN+rVV10 by independent particles, moved to HSE06's gap, without excitons, local fields, phonons or spin–orbit coupling", "program": "dft", "known_error": "In our tests on 54 crystals with direct gaps over 1.2 eV, it missed the refractive index measured below the gap by 3% on average, while Abbe numbers were about a quarter too high, and absorption near the edge was often only half the measured."}, "notes": ["The onsets share the error of HSE06's gap. In our tests on 80 compounds of Cu or Ag, HSE06 missed the measured gap by 0.35 eV on average, and was usually too narrow.", "The remaining notes are on the crystal's structure and ground state.", "r²SCAN+rVV10 puts Cu's and Ag's filled d levels too high, so such a compound's gap is typically 1 to 2 eV too narrow, and can close."], "caution": "Some of these results are doubtful; see the notes after them.", "values": {"refractive_index_at_long_wavelengths": 1.78, "electronic_permittivity": 3.19, "refractive_index_at_589_nm": 1.83, "refractive_index_at_589_nm_by_polarisation": {"across c": 1.84, "along c": 1.79}, "birefringence_at_long_wavelengths": 0.041, "birefringence_at_589_nm": 0.052, "abbe_number": 25, "onset_of_direct_absorption_at_1_per_μm_eV": 3.45, "onset_above_band_gap_eV": 0.19, "onset_of_direct_absorption_at_10_per_μm_eV": 4.79, "direct_absorption_at_589_nm_per_μm": 0, "efficiency_of_an_ideal_solar_cell_0.5_μm_thick_by_direct_absorption_percent": 1.4}, "structure": {"cell": {"a": 7.761, "c": 19.059}, "sites": [["Cs", "6c", 0, 0, 0.2367], ["Ag", "6c", 0, 0, 0.4255], ["Cd", "3a", 0, 0, 0], ["Cl", "18h", 0.1511, 0.8489, 0.0859]], "relaxed_in": "r²SCAN+rVV10", "starting_structure": "a calculated one from the Alexandria database"}, "ground_state": {"method": "r²SCAN+rVV10", "program": "dft", "energy_above_hull_meV_per_atom": 64, "magnetic_order": "none"}, "notes_on_the_results": {"notes": ["Every transition is moved up by 0.89 eV, which makes the least direct gap 3.25 eV, as in HSE06. That is also its band gap.", "The transition across r²SCAN+rVV10's least direct gap, at Γ, is forbidden or nearly so: its Kane energy 2|p|²/m is under 0.01 eV. The first transition at that point whose mean Kane energy is 1 eV or more lies 0.17 eV higher.", "Some polarisation reaches 1 per μm at 3.43 eV, and at 4.31 eV all of them do, a spread of 0.87 eV. By axis, it is first reached at 3.43 eV across c and 4.31 eV along c.", "Up to 10 eV, the mean ε₂, smoothed by 0.1 eV, has a peak of 1.9 at 5.9 eV.", "Spin–orbit coupling, which is left out, narrows the band gap by 0.07 eV, and may move the onsets by as much."]}, "run_times": {"this_property": ["HSE06 single point with band energies (11 atoms, 3×3×3 k-mesh, bands at 3 k-points): 16 s on 16 vCPUs (Intel Xeon).", "r²SCAN+rVV10 single point with independent-particle optics (11 atoms, 4×4×4 k-mesh, 118 bands, k·p interpolation between the k-points): 52 s on 4 vCPUs (Intel Xeon).", "r²SCAN+rVV10 single point with independent-particle optics (11 atoms, 4×4×4 k-mesh, 1 k-point for the optics, 22 empty bands): 32 s on 4 vCPUs (Intel Xeon).", "Together these used 9.9 vCPU-minutes."]}}